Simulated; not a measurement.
{"formula": "TaGe2", "space_group": "P6_422", "property": "surface energy and work function", "of": {"face": "(0 0 0 1)", "termination": "TaGe2, with TaGe2 at 2.25 Å beneath it as cut"}, "method": {"name": "r²SCAN on a slab", "program": "dft", "known_error": "In our r²SCAN tests, work functions were 0.2 eV too low on average and up to 0.7 (37 faces of 16 crystals), and five elements' mean surface energies within 21% of measurement; compounds' are untested."}, "notes": ["The surface stress is rough: in our test on one face of a metal, it went from 0.8 to 1.9 N/m with the mesh and the thickness.", "The cut breaks 18.7 Ta–Ge (2.67 Å), 9.3 Ge–Ge (2.65 Å) and 9.3 Ta–Ta (3.35 Å) bonds per nm², for the two new faces together.", "The slab is bare and stoichiometric. A learned potential (PET-OMat) chose its cut and starting positions, from which r²SCAN relaxed it. A reconstruction may have been missed, and no other thickness was tried.", "The values leave out spin–orbit coupling."], "values": {"surface_energy_J_per_m2": 1.85, "work_function_eV": 4.43, "tensile_surface_stress_averaged_over_directions_N_per_m": 3.2, "outer_atoms_move_out_from_slab_middle_A": {"Ta": -0.13, "Ge": 0.23}}, "structure": {"cell": {"a": 4.97, "c": 6.744}, "sites": [["Ta", "3c", 0.5, 0, 0], ["Ge", "6i", 0.1636, 0.3272, 0]], "relaxed_in": "r²SCAN", "starting_structure": "a calculated one from the Alexandria database", "slab": {"atoms": 18, "thickness_A": 13.5, "surface_cell": {"a": 4.97, "b": 4.97, "gamma": 120.0}}}, "ground_state": {"method": "r²SCAN", "program": "dft", "energy_above_hull_meV_per_atom": 26, "magnetic_order": "none"}, "run_times": {"this_property": ["The learned potential PET-OMat, first guess at the structure, which DFT may not use (9 atoms): 6 s on 4 vCPUs (AMD EPYC).", "The learned potential PET-OMat, screening and relaxations of candidate slabs, 3 runs (at most 112 atoms): from 23 s (1 face) to 3.2 min (14 faces) on 16 vCPUs (AMD EPYC), summing to 4.2 min.", "r²SCAN relaxation in a fixed cell, 4 runs (cell with vacuum): from 25 s (18 atoms, 64 k-points, 6 steps) to 97 s (54 atoms, 24 k-points, 7 steps) on 16 vCPUs (AMD EPYC), summing to 4.6 min.", "r²SCAN single point, 5 runs: from 25 s (18 atoms, 121 k-points, cell with vacuum) to 99 s (54 atoms, 55 k-points, cell with vacuum) on 16 vCPUs (AMD EPYC), summing to 5.0 min.", "r²SCAN single point, 3 runs (9 atoms): from 26 s (1,210 k-points) to 1.9 min (1,584 k-points) on 4 vCPUs (AMD EPYC), summing to 3.9 min.", "Together these used 4.0 vCPU-hours.", "These runs were for 4 cuts of its faces together."]}}